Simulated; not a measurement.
{"molecule": "CrOBr2", "what": "The cross section and rate for the ionisation of dibromooxochromium by electrons, with its polarisability, in the gas", "formula": "Br2CrO", "about": "Each species is calculated as one molecule in vacuum, in its lowest form found. Molecules are chosen to fill series, and some have never been made.", "series": ["The ions of MOBr2, in the gas", "The ions of Cr(O)X2, in the gas", "The ions of CrOₙBr2, in the gas", "The ions of CrOBrₙ, in the gas"], "method": {"structure": "The lowest form found of the neutral, a triplet, from starts that the learned potential OrbMol-v2 proposed. It was relaxed in ωB97X-D3(BJ), in PySCF.", "cross_section": "The binary-encounter-Bethe (BEB) model of Kim and Rudd (Phys. Rev. A 50, 3954), a formula with no fitted constant, on the binding and kinetic energies of Hartree–Fock orbitals from PySCF 2.15.1. Those are in def2-TZVP. The level with the largest share (83%) of the orbital that ωB97X-D3(BJ)'s ion lacks is moved to ωB97M-V's vertical ionisation energy, as is any that lies above that, and the others keep Hartree–Fock's energies, which are often too deep. The rates depend strongly on those levels, so they're rougher than the peak. It's the total over all the ions that a collision gives, but leaves out excitation followed by autoionisation. Orbitals of like energies are listed together. Atoms beyond Ne have that basis uncontracted, and SBKJC core potentials, after Huo and Kim (Chem. Phys. Lett. 319, 576). Ionisation from those cores is left out.", "on_G₀W₀'s_levels": "The same sum, on ωB97X-D3(BJ)'s orbitals in that basis, with their binding energies from PySCF's G₀W₀ (density-fitted, by analytic continuation), and with no level moved. Each estimates a band of the photoelectron spectrum, without spin–orbit coupling, though beyond about 20 eV a real band often breaks up into satellites. Levels that DFT puts deeper than 40 eV only keep DFT's energies, and are marked so. A level's make-up is Löwdin's, in the free atoms' orbitals. Each spin has levels of its own, which only roughly stand for the ion's multiplets.", "dipole_and_polarisability": "ωB97M-V without its VV10 term, in PySCF, with all electrons in x2c-TZVPPall and diffuse functions. The polarisability is the electronic part alone, from the dipole in small static fields."}, "checks_against_measurements": ["On 1 measured peak cross section of a transition metal's compound, BEB on Hartree–Fock's levels is off by 0.30 Å² (2.0%), but that is too few to judge. BEB on G₀W₀'s levels is off by 9.7%.", "The rates, and the cross sections away from the peak, aren't checked.", "On 23 measured first photoelectron bands of transition metals' compounds (mostly closed shells), G₀W₀ is off by a mean of 0.25 eV (2.6%) and at most 0.7 eV, which passes the limit of 5% that was set beforehand. Their deeper levels aren't checked.", "On 16 measured polarisabilities (of hydrides, halides, three metallocenes and OsO4), ωB97M-V is off by a mean of 0.31 Å³ (3.6%), which passes the limit of 6% that was set beforehand, as do its trends. It had no case like this one, so this counts as unchecked."], "doubts": ["Some of these results are doubtful; see the notes after them."], "vertical_ionisation_energy_eV": {"ωB97M-V": 10.41, "PBE0-D3(BJ)": 10.13, "r²SCAN-D4": 9.69, "B2GP-PLYP-D3(BJ)": 10.69, "CCSD(T)": 10.23}, "Hartree–Fock_orbitals_[binding_eV,kinetic_eV,electrons]": [[11.2, 19.4, 2], [11.2, 26.0, 1, "moved to the ionisation energy"], [11.7, 18.0, 3], [11.9, 21.7, 1], [12.1, 18.0, 1], [12.8, 24.5, 1], [12.9, 28.4, 2], [13.5, 21.5, 1], [16.9, 64.5, 1], [17.5, 94.1, 1], [18.0, 132.3, 2], [18.2, 148.5, 1], [18.7, 65.6, 1], [19.1, 79.0, 1], [20.5, 67.9, 1], [27.8, 14.5, 4], [34.5, 85.4, 1], [39.1, 91.2, 1], [59.0, 83.7, 1], [60.8, 83.4, 1], [63.5, 81.3, 1], [69.1, 84.0, 2], [70.8, 85.0, 1], [97.0, 45.8, 1], [104.0, 46.1, 1], [563.1, 794.5, 2]], "BEB_cross_section_Å²": {"12 eV": 0.26, "15 eV": 2.03, "20 eV": 4.78, "30 eV": 8.33, "50 eV": 11.0, "70 eV": 11.5, "100 eV": 11.1, "200 eV": 8.79, "500 eV": 5.22, "1000 eV": 3.19}, "its_peak": {"eV": 70, "Å²": 11.5}, "BEB_rate_coefficient_for_Maxwellian_electrons_m³_per_s": {"kT = 2 eV": {"value": 2.7e-16, "with_the_methods'_highest_and_lowest_ionisation_energies": [2.6e-16, 3e-16]}, "kT = 3 eV": {"value": 2.4e-15, "with_the_methods'_highest_and_lowest_ionisation_energies": [2.4e-15, 2.6e-15]}, "kT = 5 eV": {"value": 1.7e-14, "with_the_methods'_highest_and_lowest_ionisation_energies": [1.6e-14, 1.7e-14]}, "kT = 10 eV": {"value": 8.4e-14, "with_the_methods'_highest_and_lowest_ionisation_energies": [8.4e-14, 8.6e-14]}}, "on_G₀W₀'s_levels": {"G₀W₀_levels_[binding_eV,kinetic_eV,electrons,make-up]": [[10.4, 47.7, 1, "88% Br 4p"], [10.9, 21.0, 2, "96% Br 4p"], [11.2, 44.0, 1, "70% Br 4p"], [11.3, 22.2, 1, "89% Br 4p"], [11.5, 19.6, 3, "92% Br 4p"], [11.8, 53.1, 1, "65% Br 4p, 25% Cr 3d"], [12.2, 30.1, 2, "81% Br 4p"], [12.8, 124.7, 1, "85% Cr 3d"], [12.9, 25.5, 1, "83% Br 4p"], [13.3, 89.1, 1, "56% Cr 3d, 38% Br 4p"], [14.8, 79.0, 2, "55% O 2p, 39% Cr 3d"], [14.9, 70.0, 2, "74% O 2p, 23% Cr 3d"], [15.1, 86.6, 1, "70% O 2p, 21% Cr 3d"], [15.3, 98.2, 1, "54% O 2p, 34% Cr 3d"], [24.2, 14.9, 4, "92% Br 4s"], [29.5, 88.7, 1, "83% O 2s"], [30.3, 89.7, 1, "85% O 2s"], [54.6, 83.5, 2, "100% Cr 3p", "DFT's"], [57.6, 83.2, 2, "98% Cr 3p", "DFT's"], [58.4, 83.6, 2, "98% Cr 3p", "DFT's"], [85.6, 45.6, 1, "97% Cr 3s", "DFT's"], [88.3, 45.8, 1, "98% Cr 3s", "DFT's"], [525.7, 793.8, 2, "100% O 1s", "DFT's"]], "BEB_cross_section_Å²": {"12 eV": 0.384, "15 eV": 2.27, "20 eV": 5.36, "30 eV": 9.22, "50 eV": 12.2, "70 eV": 12.8, "100 eV": 12.4, "200 eV": 9.92, "500 eV": 5.91, "1000 eV": 3.61}, "its_peak": {"eV": 72, "Å²": 12.8}, "BEB_rate_coefficient_for_Maxwellian_electrons_m³_per_s": {"kT = 2 eV": 3.1e-16, "kT = 3 eV": 2.8e-15, "kT = 5 eV": 1.9e-14, "kT = 10 eV": 9.4e-14}, "agreement": "Its first level, at 10.36 eV, is 1% below ωB97M-V's vertical ionisation energy without its spin–orbit shift. Its peak is 11% above that on Hartree–Fock's levels, and its rate at kT = 3 eV is 14% above theirs."}, "in_ωB97M-V": {"dipole_moment_D": 0.42, "mean_polarisability_Å³": 11.9}, "atoms_in_ωB97X-D3(BJ)_Å": "Cr 0.000 0.000 0.000; O -0.364 0.560 -1.364; Br -1.554 -0.041 1.669; Br 2.106 -0.787 0.382", "notes_on_the_results": {"doubts": ["In the reference determinant of CCSD(T), CrOBr2 is a mixture of spins (⟨S²⟩ is 2.16, against 2.00 for a pure triplet), which makes CCSD(T) and B2GP-PLYP-D3(BJ) less sure.", "In ωB97M-V, CrOBr2⁺ at the neutral's structure is a mixture of spins (⟨S²⟩ is 1.39, against 0.75 for a pure doublet), and no energy is corrected for that."]}, "run_times": ["ωB97X-D3(BJ) relaxations of a neutral species, with its vibrations, and its single points in four functionals and with spin–orbit coupling, and its ions at that structure, its Hartree–Fock orbitals and its dipole in small fields, in PySCF (4 atoms): 2,174 s on 4 vCPUs (AMD EPYC).", "ωB97X-D3(BJ) single points of a neutral and its cation, with the neutral's Hartree–Fock orbitals and G0W0 levels, in PySCF (4 atoms): 147 s on 4 vCPUs (AMD EPYC)."]}